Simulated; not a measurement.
{"formula": "AlB", "space_group": "R3m", "property": "electric field gradients and quadrupole couplings", "method": {"name": "r²SCAN", "program": "dft", "known_error": "In our tests on 74 crystals, 83 quadrupole couplings of various elements lay typically 10% from the measured ones, and within 25% four times in five, though small ones can be far off."}, "notes": ["The gradients are for atoms at rest. Vzz is the tensor's principal value of largest size. A coupling is the size of eQVzz/h, for the isotope's tabulated quadrupole moment Q (Stone, IAEA, INDC(NDS)-0833, 2021). A site's number counts its element's sites in the structure's order."], "values": {"sites": {"Al1": {"Vzz_1e21_V_per_m2": -2.41, "asymmetry": 0.0, "Vzz_axis": "along c (towards a neighbouring B)", "isotope": "27Al", "quadrupole_coupling_size_MHz": 8.55, "highest_NQR_line_MHz": 2.56}, "Al2": {"Vzz_1e21_V_per_m2": -0.28, "asymmetry": 0.0, "Vzz_axis": "along c", "isotope": "27Al", "quadrupole_coupling_size_MHz": 1.01, "highest_NQR_line_MHz": 0.302}, "B1": {"Vzz_1e21_V_per_m2": 1.86, "asymmetry": 0.0, "isotope": "11B", "quadrupole_coupling_size_MHz": 1.82, "highest_NQR_line_MHz": 0.912}, "B2": {"Vzz_1e21_V_per_m2": 1.18, "asymmetry": 0.0, "isotope": "11B", "quadrupole_coupling_size_MHz": 1.16, "highest_NQR_line_MHz": 0.578}}}, "structure": {"cell": {"a": 2.997, "c": 17.12}, "sites": [["Al", "3a", 0, 0, 0], ["Al", "3a", 0, 0, 0.4617], ["B", "3a", 0, 0, 0.2232], ["B", "3a", 0, 0, 0.8769]], "relaxed_in": "r²SCAN", "starting_structure": "a calculated one from the Alexandria database"}, "ground_state": {"method": "r²SCAN", "program": "dft", "energy_above_hull_meV_per_atom": 97, "magnetic_order": "none"}, "notes_on_the_results": {"notes": ["By Löwdin's projections, Al1's p orbital along the axis of Vzz holds 0.62 electrons, and the two across it 0.62 each on average; Al2's p orbital along the axis of Vzz holds 0.58 electrons, and the two across it 0.56 each on average. These counts move charge from anions to cations, so they compare only between sites with like neighbours, and to about 0.03 electron. In our tests an imbalance of under 0.2 electron followed the gradient poorly.", "At B1 and B2, a coarser mesh of k-points may change the gradient by up to a quarter, or by 0.04 × 10²¹ V/m² where it is small.", "The remaining notes are on the crystal's structure and ground state.", "The crystal's relaxation began in space group Cm with 4 atoms in the primitive cell, and ended within 0.03 Å of the higher symmetry of space group R3m."]}, "run_times": {"this_property": ["r²SCAN single point with electric field gradients, 2 runs (4 atoms): 5 s (10,584 k-points) and 9 s (25,600 k-points) on 16 vCPUs (AMD EPYC).", "r²SCAN single point (4 atoms, 5,324 k-points): 16 s on 4 vCPUs (AMD EPYC).", "Together these used 4.8 vCPU-minutes."]}}